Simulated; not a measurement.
{"guest": "Sn", "face": "Mo(110)", "about": "Sn in place of Mo, from the face inwards. That bears on whether it gathers at the face of a growing film of Mo, or is buried in it. The face was cut from the crystal with a = 3.15 Å.", "method": "Plane-wave PAW DFT in VASP 6.6.1, with its usual datasets at 450 eV. rev-vdW-DF2 made the structures, from the proposals of the learned potential PET-MAD. RPBE, BEEF-vdW and r²SCAN+rVV10 are single points on those, with all lengths scaled to each one's own lattice. The face is an ideal one, in a small cell with no other defect, and energies are electronic unless they say otherwise. The slab is Mo48, 11.1 Å thick with its lowest 16 atoms held, in a cell of 0.56 nm² by 24.6 Å. Its k-mesh is 3×3 for structures and 5×5 for energies, which are extrapolated from a Gaussian smearing of 0.2 eV, and have a dipole correction. The slab's runs have no spin, and each state was tested for a magnet from one start in rev-vdW-DF2. Against rev-vdW-DF2's, lengths are +0.9% in RPBE, +0.6% in BEEF-vdW, +0.0% in r²SCAN+rVV10. The guest is counted from solid α-Sn, and the atom that it replaces from solid Mo.", "search": "One Mo atom was replaced in each of 3 of its planes. At each site, PET-MAD relaxed 32 starts up to 1.5 Å off the site, and DFT the lowest one or two that stayed within 2.4 Å of it and left the other atoms on theirs. Any structure in which whole planes of the film had slid was set aside, even if lower, since these values are for the unfaulted film. The guest may be lower between the atoms, on top of the face, or where a neighbour has filled the site, none of which is sought here, and nor is any barrier.", "known_errors": ["Our check against measurements, mostly quoted ones, had only lone atoms in pure metals, with no halogen and only two on a lattice site. It added the interstitials' zero-point energies. For the deepest H's energy against the enthalpy of solution in the bulk, in 14 cases (H), rev-vdW-DF2 was off by a mean 0.11 eV (24% of their mean size), and by 21% in the changes between them, which met our mark. The first figure is 42% in RPBE, 52% in BEEF-vdW and 23% in r²SCAN+rVV10. For the face's state against the deepest, beside the enthalpy of segregation, in 15 cases (C, S, Si and H), rev-vdW-DF2 was off by a mean 0.29 eV (23% of their mean size), and by 56% in the changes between them, which missed our mark. The first figure is 25% in RPBE, 25% in BEEF-vdW and 30% in r²SCAN+rVV10. Those on a lattice site were off by 0.70 eV (50%) and 0.75 eV (79%), against measurements that we had marked beforehand as weak.", "In random samples, the differences between a case's states and tops moved by a mean 0.01 eV (1% of their mean size) and at most 0.10 eV, in 174 cases, with two more k-points each way in rev-vdW-DF2. Lone atoms' formation energies then moved by a mean 0.01 eV (1% of their mean size) and at most 0.14 eV, in 171 cases. The Bader charges' grid wasn't tested.", "Our DFT code, a second code with its own datasets, differed on the energies between states and tops by a mean 0.02 eV (1% of their mean size) and at most 0.14 eV, in 122 cases, and in r²SCAN+rVV10 by a mean 0.02 eV (1% of their mean size) and at most 0.15 eV, in 122 cases. It didn't repeat the formation energies.", "On lattice sites, a larger slab moved those differences in rev-vdW-DF2 by a mean 0.11 eV (13% of their mean size) and at most 0.53 eV, in 18 cases, and the formation energies by a mean 0.09 eV (5% of their mean size) and at most 0.59 eV, in 20 cases.", "Between the atoms, a larger slab moved those differences in rev-vdW-DF2 by a mean 0.08 eV (4% of their mean size) and at most 0.37 eV, in 9 cases, and the formation energies by a mean 0.05 eV (4% of their mean size) and at most 0.20 eV, in 9 cases.", "With three times the starts, on the same potential, 1 of 119 states and 1 of 15 tops were new or over 0.05 eV lower."], "sites": [{"site_under_the_outermost_atoms_Å": 0.0, "the_guest_lies": "in the site", "formation_energy_eV": {"rev-vdW-DF2": -1.68, "RPBE": -1.49, "BEEF-vdW": -1.58, "r²SCAN+rVV10": -1.81, "range": "0.32 eV, 20% of their mean size", "signs": "agree"}, "energy_over_that_at_4.4_Å_eV": {"rev-vdW-DF2": -2.34, "RPBE": -2.25, "BEEF-vdW": -2.27, "r²SCAN+rVV10": -2.36, "range": "0.11 eV, 5% of their mean size", "signs": "agree"}, "in_rev-vdW-DF2": {"move_off_the_site_Å": 0.56, "height_over_the_clean_face's_outermost_atoms_Å": 0.56, "nearest_neighbours_Å": {"Mo": [2.88, 2.88, 2.88, 2.88, 3.13, 3.13, 3.16, 3.16, 3.47, 3.47]}, "bader_charge_e": -0.23, "largest_move_of_a_film_atom_Å": 0.11, "it_and_its_neighbours_Å": "Sn 0.00 0.00 0.56; Mo 0.04 2.82 -0.02; Mo -2.64 -0.98 -0.02; Mo 2.64 0.98 -0.02; Mo -0.04 -2.82 -0.02; Mo -1.29 0.91 -2.14; Mo 1.29 -0.91 -2.14; Mo -2.54 1.80 0.03; Mo 2.54 -1.80 0.03; Mo -1.27 -1.80 -2.12; Mo 1.27 1.80 -2.12"}}, {"site_under_the_outermost_atoms_Å": 2.1, "the_guest_lies": "in the site", "formation_energy_eV": {"rev-vdW-DF2": 0.9, "RPBE": 1.0, "BEEF-vdW": 0.92, "r²SCAN+rVV10": 0.79, "range": "0.21 eV, 23% of their mean size", "signs": "agree"}, "energy_over_that_at_4.4_Å_eV": {"rev-vdW-DF2": 0.24, "RPBE": 0.24, "BEEF-vdW": 0.24, "r²SCAN+rVV10": 0.24, "range": "0.00 eV, 0% of their mean size", "signs": "agree"}, "in_rev-vdW-DF2": {"move_off_the_site_Å": 0.01, "height_over_the_clean_face's_outermost_atoms_Å": -2.12, "nearest_neighbours_Å": {"Mo": [2.79, 2.79, 2.8, 2.8, 2.8, 2.8, 2.81, 2.81, 3.08, 3.08, 3.13, 3.13, 3.16, 3.16]}, "bader_charge_e": -0.1, "largest_move_of_a_film_atom_Å": 0.16, "it_and_its_neighbours_Å": "Sn 0.00 0.00 -2.12; Mo -1.39 0.98 0.10; Mo 1.39 -0.98 0.10; Mo -0.02 -2.80 -2.10; Mo -2.63 -0.95 -2.10; Mo 0.02 2.80 -2.10; Mo 2.63 0.95 -2.10; Mo -1.32 0.93 -4.41; Mo 1.32 -0.93 -4.41; Mo -1.30 -1.84 -0.02; Mo 1.30 1.84 -0.02; Mo -2.56 1.81 -2.10; Mo 2.56 -1.81 -2.10; Mo -1.29 -1.82 -4.35; Mo 1.29 1.82 -4.35"}}, {"site_under_the_outermost_atoms_Å": 4.4, "the_guest_lies": "in the site", "formation_energy_eV": {"rev-vdW-DF2": 0.66, "RPBE": 0.76, "BEEF-vdW": 0.68, "r²SCAN+rVV10": 0.55, "range": "0.21 eV, 32% of their mean size", "signs": "agree"}, "in_rev-vdW-DF2": {"move_off_the_site_Å": 0.0, "height_over_the_clean_face's_outermost_atoms_Å": -4.37, "nearest_neighbours_Å": {"Mo": [2.8, 2.8, 2.8, 2.8, 2.8, 2.8, 2.83, 2.83, 3.13, 3.13, 3.14, 3.14, 3.17, 3.17]}, "bader_charge_e": -0.14, "largest_move_of_a_film_atom_Å": 0.09, "it_and_its_neighbours_Å": "Sn 0.00 0.00 -4.37; Mo -1.32 0.94 -6.64; Mo 1.32 -0.94 -6.64; Mo 0.02 2.80 -4.35; Mo 2.63 0.95 -4.35; Mo -2.63 -0.95 -4.35; Mo -0.02 -2.80 -4.35; Mo 1.31 -0.93 -2.04; Mo -1.31 0.93 -2.04; Mo 1.28 1.81 -6.57; Mo -1.28 -1.82 -6.57; Mo -2.56 1.81 -4.34; Mo 2.56 -1.81 -4.34; Mo -1.28 -1.81 -2.10; Mo 1.28 1.81 -2.10"}}], "run_times": ["rev-vdW-DF2 single points on a crystal at several volumes in VASP, 2 runs (1 to 2 atoms): 353 to 444 s each on 16 vCPUs (AMD EPYC).", "RPBE single points on a crystal at several volumes in VASP, 2 runs (1 to 2 atoms): 25 to 39 s each on 16 vCPUs (AMD EPYC, Intel Xeon).", "BEEF-vdW single points on a crystal at several volumes in VASP, 2 runs (1 to 2 atoms): 406 to 420 s each on 16 vCPUs (AMD EPYC, Intel Xeon).", "r²SCAN+rVV10 single points on a crystal at several volumes in VASP, 2 runs (1 to 2 atoms): 94 to 303 s each on 16 vCPUs (AMD EPYC).", "a search with the learned potential PET-MAD, 4 runs (48 atoms): 31 to 55 s each on 16 vCPUs (AMD EPYC, Intel Xeon).", "rev-vdW-DF2 relaxation of a slab in VASP, with the learned potential PET-MAD choosing the steps, 5 runs (48 atoms): 624 to 1,050 s each on 16 vCPUs (AMD EPYC, Intel Xeon).", "rev-vdW-DF2 single point on a slab in VASP, with Bader's charges by critic2, 4 runs (48 atoms): 790 to 1,016 s each on 16 vCPUs (AMD EPYC, Intel Xeon).", "RPBE, BEEF-vdW and r²SCAN+rVV10 single points on a slab in VASP, 4 runs (48 atoms): 3,495 to 4,335 s each on 16 vCPUs (AMD EPYC).", "rev-vdW-DF2 test for spin in VASP, 4 runs (48 atoms): 1,835 to 2,449 s each on 16 vCPUs (AMD EPYC)."]}